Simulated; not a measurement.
{"formula": "Sr2Ta2O7", "space_group": "Fd-3m", "property": "refractive index and optical absorption", "method": {"name": "r²SCAN by independent particles, moved to HSE06's gap, without excitons, local fields, phonons or spin–orbit coupling", "program": "dft", "known_error": "In our tests on 54 crystals with direct gaps over 1.2 eV, it missed the refractive index measured below the gap by 3% on average, while Abbe numbers were about a quarter too high, and absorption near the edge was often only half the measured."}, "notes": ["The onsets share the error of HSE06's gap. In our tests on 25 oxides of early transition metals to which it gave 2 to 4 eV, HSE06 missed the measured gap, mostly an edge of absorption, by 0.4 eV on average, and was usually too wide.", "The remaining notes are on the crystal's structure and ground state.", "The gap in r²SCAN is typically 20 to 30% too narrow, by our tests."], "caution": "Some of these results are doubtful; see the notes after them.", "structure": {"origin_choice": 2, "cell": {"a": 10.64}, "sites": [["Sr", "16c", 0, 0, 0], ["Ta", "16d", 0.5, 0.5, 0.5], ["O", "8a", 0.125, 0.125, 0.125], ["O", "48f", 0.4378, 0.125, 0.125]], "relaxed_in": "r²SCAN", "starting_structure": "a guess, made by putting other elements into another crystal's structure, and relaxing or resizing it with learned potentials"}, "values": {"refractive_index_at_long_wavelengths": 2.04, "electronic_permittivity": 4.18, "refractive_index_at_589_nm": 2.1, "abbe_number": 28, "onset_of_direct_absorption_at_1_per_μm_eV": 3.74, "onset_above_band_gap_eV": 0.66, "onset_of_direct_absorption_at_10_per_μm_eV": 5.79, "direct_absorption_at_589_nm_per_μm": 0, "efficiency_of_an_ideal_solar_cell_0.5_μm_thick_by_direct_absorption_percent": 0.9}, "ground_state": {"method": "r²SCAN", "program": "dft", "energy_above_hull_meV_per_atom": 56, "magnetic_order": "none"}, "notes_on_the_results": {"notes": ["Every transition is moved up by 1.00 eV, which makes the least direct gap 3.08 eV, as in HSE06. That is also its band gap.", "The transition across r²SCAN's least direct gap, at Γ, is weak: its Kane energy 2|p|²/m is 0.02 eV, as a mean over polarisations. Several states lie at each end, and the Kane energy is summed over those at one end. The first transition at that point whose mean Kane energy is 1 eV or more lies 2.55 eV higher.", "Direct absorption that is under 1 per μm, but can still matter in a thick piece, begins at the least direct gap of 3.08 eV.", "Up to 10 eV, the mean ε₂, smoothed, has peaks of 0.44 at 5.2 eV, 11 at 6.3 eV and 2.7 at 8.6 eV.", "Sunlight (AM1.5G) offers 1.5 mA/cm² above the band gap of 3.08 eV, of which a film 500 nm thick on a mirror, with no reflection at its front, absorbs 0.3. With only the radiative loss of a perfect absorber with that gap, a film's efficiency would be 0.9%.", "Spin–orbit coupling, which is left out, narrows the least direct gap by 0.06 eV, and may move the onsets by as much.", "The remaining notes are on the crystal's structure and ground state.", "The crystal lies 56 meV per atom above another structure of this formula, one from the Materials Project in space group Cmc2_1."]}, "run_times": {"this_property": ["HSE06 single point with band energies (22 atoms, 3×3×3 k-mesh, bands at 3 k-points): 25 s on 16 vCPUs (AMD EPYC).", "r²SCAN single point with independent-particle optics, 2 runs (22 atoms, 4×4×4 k-mesh): 17 s (1 k-point for the optics, 72 empty bands) and 2.8 min (106 empty bands) on 4 vCPUs (AMD EPYC).", "Together these used 19 vCPU-minutes."]}}